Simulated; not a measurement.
{"material": "amorphous SiO₂/largely crystalline HfO₂ with an oxide layer of 50% Hg and 50% Lu", "family": "dipole layers between amorphous silica and largely crystalline hafnia", "design": {"dopant": "Lu", "codopant": "Hg", "share": 50}, "added_cations_1e14_per_cm2": {"Hg": 3.63, "Lu": 3.63}, "method": "Learned potentials made this structure. NEP89 quenched the two films, and PET-MAD relaxed them, and then, with every mass set to 25 u, melted the middle of the stack at 5000 K, held it at 3200 K for 4.5 ps, cooled it to 1400 K in 9 ps and then to 100 K, and relaxed it. r²SCAN at 500 eV (PAW, Γ point, dipole correction) then relaxed it for up to 12 steps, towards 0.12 eV/Å. Atoms tagged 0 stayed where the potentials put them, and those tagged 2 moved as one body. The undoped stacks' and crystalline oxides' values were calculated beforehand in the DFT code, with the same PAW files. A threshold shift is the vacuum step of a blank, which is the same stack with a layer of HfO₂, less this stack's.", "check_against_measurements": "This method missed its check: for six elements, differences between mean shifts were 0.32 V off, where 0.25 was allowed and predicting no change gives 0.44. That supports a large change's direction, and not its size. The other quantities are unchecked. No measured shift was compared for Hg. No measured shift was compared for Lu.", "limits": "There is no silicon channel, gate metal or fixed charge, and the layer was put at the interface by hand. The potentials have no explicit long-range electrostatics. PET-MAD's energies favour large dipoles more than r²SCAN's do, so it probably exaggerates differences between layers. The slab's free faces can set its gap. The melt's height is fixed by an assumed volume for each oxide, which the added thickness mostly repeats.", "note": "This is one small glass. Its step scatters from glass to glass by 0.6 to 1.2 V, depending on the layer, so only the mean of many is a prediction. A state's shares are as the DFT code divides it among the atoms, and another division would give other shares.", "zero_of_the_shifts": "The blank only adds HfO₂ to HfO₂, which should shift nothing, yet its vacuum step lies 0.26 ± 0.05 V from that of the stack with no layer, for an unknown cause. So the zero of these shifts is unsure by about that much, and those from the blank were mostly more negative than the measured ones.", "r2SCAN": {"vacuum_step_hafnia_less_silica_eV": -2.273, "slab_gap_eV": 2.819, "highest_filled_state_shares": {"Si": 0.03, "O": 0.9, "Hf": 0.0, "Lu": 0.06, "Hg": 0.0}, "lowest_empty_state_shares": {"Si": 0.04, "O": 0.54, "Hf": 0.03, "Lu": 0.02, "Hg": 0.38}, "threshold_shift_V": 0.646, "largest_force_left_eV_per_angstrom": 0.118, "dopants": {"Hg": {"effective_coordination_number": 2.06, "oxygen_bond_angstrom": 2.046, "share_of_its_oxygens_on_Si": 0.75, "share_of_its_oxygens_on_Hf": 0.5}, "Lu": {"effective_coordination_number": 4.67, "oxygen_bond_angstrom": 2.156, "share_of_its_oxygens_on_Si": 0.53, "share_of_its_oxygens_on_Hf": 0.47}}, "Si_O_Si_bridges": 40, "oxygens_on_one_Si": 16, "O_O_bonds": 0}, "structure_from_the_learned_potentials": {"cell_angstrom": [10.5, 10.5, 29.0], "elements": "Si Si O O Si O O Si O Si Si Si O O O O Si Si O O O O Si O O O O O Si O Si O O O O O Si O Si O Si O O O O O O O O O Si O Si Si Si Si O Si O O O O O Si Si O O O O O O Si O O O O O O Hf O O O O O Hf O O Hf O Hf O O Hf O O O Hf Hf O Hf Hf O O Hf O O O O Hf Hf O Hf Hf Hf O O O O Hf O O O O O O O Hf O Hf Hf O O Hf O O O O Hf Hf Hf O Hf O O O O O O O Lu O Hg Lu Lu O O Lu O Hg Hg O Hg", "tags": "100111101110010111010010101001011010100111000111111010001110000100111010112212212112222221111121121222211212222121211112221111112122212121211122111111111111111111", "positions_angstrom": [[8.706, 1.249, 11.616], [10.06, 7.42, 6.298], [2.42, 7.739, 7.436], [3.666, 8.239, 9.846], [7.632, 10.26, 13.935], [0.666, 3.419, 9.506], [6.871, 6.237, 9.879], [6.4, 3.985, 6.844], [6.212, 0.137, 14.714], [2.159, 10.489, 12.078], [4.299, 2.858, 16.496], [7.18, 6.887, 5.992], [9.618, 8.591, 7.35], [5.591, 9.908, 10.477], [2.889, 2.609, 8.36], [0.623, 9.299, 9.564], [10.153, 3.861, 10.676], [7.383, 4.765, 9.61], [6.654, 5.325, 5.902], [0.343, 6.898, 13.489], [2.307, 5.9, 5.64], [6.117, 7.909, 5.261], [5.054, 3.673, 11.219], [0.992, 3.598, 6.834], [4.102, 4.252, 10.028], [8.722, 7.001, 5.432], [9.541, 7.81, 11.076], [6.251, 1.048, 8.408], [8.091, 9.01, 7.714], [8.338, 5.923, 12.756], [3.432, 8.661, 8.286], [2.003, 0.702, 10.62], [2.07, 1.018, 13.314], [0.709, 1.144, 8.282], [6.544, 3.746, 10.59], [4.889, 4.062, 7.414], [9.871, 5.618, 12.987], [2.571, 5.163, 8.115], [4.986, 8.916, 5.886], [3.624, 9.746, 12.144], [1.525, 0.08, 9.187], [7.505, 8.945, 13.068], [0.806, 8.001, 5.394], [0.138, 6.085, 7.059], [6.625, 2.439, 6.263], [5.868, 5.466, 14.95], [7.487, 1.249, 10.585], [8.039, 1.108, 13.097], [9.587, 10.462, 11.334], [8.935, 4.622, 10.012], [4.511, 8.864, 11.087], [2.778, 10.134, 8.279], [10.415, 9.099, 11.018], [1.266, 2.675, 8.169], [3.678, 4.028, 8.48], [6.469, 0.862, 6.783], [5.271, 7.73, 11.955], [4.588, 4.863, 14.164], [4.585, 2.158, 11.59], [7.447, 4.266, 8.043], [7.717, 10.283, 6.727], [4.834, 8.659, 7.492], [3.55, 8.438, 5.199], [6.737, 0.183, 9.67], [1.484, 5.181, 6.889], [7.299, 7.582, 7.477], [10.078, 4.73, 14.344], [7.782, 9.497, 9.225], [3.38, 5.918, 14.201], [5.354, 0.035, 5.858], [4.973, 4.496, 12.63], [2.321, 7.546, 5.821], [8.629, 9.312, 17.591], [1.142, 9.022, 18.911], [3.706, 4.301, 23.75], [6.151, 7.795, 23.797], [8.041, 7.753, 20.121], [6.471, 6.044, 21.985], [7.588, 0.796, 22.265], [8.1, 5.723, 17.36], [3.75, 6.04, 21.789], [3.859, 6.153, 17.762], [0.558, 0.537, 16.702], [9.005, 9.543, 21.788], [7.589, 4.295, 22.271], [8.959, 7.796, 23.746], [3.705, 0.796, 23.74], [2.34, 7.793, 22.267], [6.146, 0.791, 23.79], [9.473, 2.594, 19.733], [6.956, 0.877, 17.384], [8.576, 2.687, 17.914], [2.313, 7.778, 17.903], [9.309, 2.182, 15.41], [8.953, 0.798, 23.742], [1.326, 6.395, 18.836], [8.22, 5.857, 19.343], [10.253, 6.043, 23.374], [5.714, 3.421, 17.111], [2.34, 4.295, 22.271], [5.004, 9.541, 23.369], [6.47, 2.546, 21.983], [1.225, 9.544, 21.987], [9.031, 0.724, 16.881], [6.033, 9.356, 18.842], [6.15, 4.29, 23.801], [4.966, 1.256, 19.177], [8.998, 2.549, 21.789], [5.002, 6.042, 23.377], [2.336, 0.795, 22.27], [3.749, 2.551, 21.79], [4.339, 5.81, 19.687], [7.591, 7.793, 22.271], [1.203, 0.379, 18.515], [1.221, 6.043, 21.98], [3.597, 7.798, 19.887], [1.008, 2.478, 19.181], [9.758, 0.6, 19.049], [6.527, 2.539, 18.795], [8.957, 4.301, 23.747], [3.753, 9.541, 21.784], [1.22, 2.544, 21.98], [5.546, 8.284, 16.101], [0.713, 4.533, 16.612], [2.651, 4.418, 20.131], [9.968, 4.569, 19.33], [4.27, 9.708, 19.72], [1.503, 7.609, 16.125], [10.252, 9.543, 23.376], [3.462, 2.567, 19.643], [0.901, 7.791, 23.797], [0.896, 0.795, 23.798], [5.002, 2.544, 23.376], [2.67, 0.67, 20.114], [0.9, 4.291, 23.797], [7.673, 3.981, 20.075], [3.709, 7.794, 23.739], [8.025, 9.618, 19.357], [10.251, 2.544, 23.374], [1.285, 4.512, 18.484], [7.6, 1.094, 20.123], [5.424, 10.217, 16.832], [6.476, 9.542, 21.977], [8.999, 6.046, 21.788], [4.32, 1.264, 16.227], [4.031, 3.548, 15.035], [3.12, 3.131, 17.652], [0.242, 4.869, 11.81], [1.091, 9.253, 12.173], [1.49, 5.857, 15.03], [8.821, 10.05, 15.068], [10.041, 8.458, 14.539], [9.172, 4.17, 16.168], [7.554, 7.353, 11.487], [5.07, 3.8, 19.678], [3.545, 9.669, 17.842], [5.93, 6.269, 16.893], [9.626, 2.558, 11.53], [5.156, 1.316, 13.306], [5.269, 7.908, 14.047], [6.195, 6.148, 19.102], [0.421, 1.67, 14.272]]}, "structure_after_r2SCAN": {"cell_angstrom": [10.5, 10.5, 29.0], "elements": "Si Si O O Si O O Si O Si Si Si O O O O Si Si O O O O Si O O O O O Si O Si O O O O O Si O Si O Si O O O O O O O O O Si O Si Si Si Si O Si O O O O O Si Si O O O O O O Si O O O O O O Hf O O O O O Hf O O Hf O Hf O O Hf O O O Hf Hf O Hf Hf O O Hf O O O O Hf Hf O Hf Hf Hf O O O O Hf O O O O O O O Hf O Hf Hf O O Hf O O O O Hf Hf Hf O Hf O O O O O O O Lu O Hg Lu Lu O O Lu O Hg Hg O Hg", "tags": "100111101110010111010010101001011010100111000111111010001110000100111010112212212112222221111121121222211212222121211112221111112122212121211122111111111111111111", "positions_angstrom": [[8.72, 1.288, 11.589], [10.06, 7.42, 6.298], [2.42, 7.739, 7.436], [3.669, 8.192, 9.831], [7.734, 10.264, 13.879], [0.667, 3.434, 9.485], [6.854, 6.238, 9.877], [6.4, 3.985, 6.844], [6.328, 0.112, 14.674], [2.264, 10.502, 12.038], [4.65, 2.752, 16.464], [7.18, 6.887, 5.992], [9.618, 8.591, 7.35], [5.588, 9.854, 10.424], [2.889, 2.609, 8.36], [0.67, 9.293, 9.566], [10.158, 3.908, 10.636], [7.408, 4.784, 9.588], [6.654, 5.325, 5.902], [0.509, 6.846, 13.463], [2.307, 5.9, 5.64], [6.117, 7.909, 5.261], [5.138, 3.632, 11.18], [0.992, 3.598, 6.834], [4.145, 4.227, 10.025], [8.722, 7.001, 5.432], [9.599, 7.868, 11.134], [6.251, 1.048, 8.408], [8.091, 9.01, 7.714], [8.47, 5.955, 12.8], [3.432, 8.661, 8.286], [2.061, 0.714, 10.593], [2.315, 1.072, 13.24], [0.709, 1.144, 8.282], [6.615, 3.709, 10.531], [4.889, 4.062, 7.414], [9.994, 5.579, 12.993], [2.571, 5.163, 8.115], [4.986, 8.916, 5.886], [3.67, 9.676, 12.114], [1.539, 0.091, 9.179], [7.574, 8.994, 12.954], [0.806, 8.001, 5.394], [0.138, 6.085, 7.059], [6.625, 2.439, 6.263], [6.114, 5.408, 14.944], [7.439, 1.207, 10.642], [8.157, 1.138, 13.111], [9.652, 10.551, 11.254], [8.974, 4.739, 9.986], [4.545, 8.795, 11.056], [2.778, 10.134, 8.279], [10.456, 9.163, 11.015], [1.266, 2.675, 8.169], [3.678, 4.028, 8.48], [6.469, 0.862, 6.783], [5.318, 7.683, 11.945], [4.854, 4.782, 14.154], [4.657, 2.122, 11.547], [7.447, 4.266, 8.043], [7.717, 10.283, 6.727], [4.834, 8.659, 7.492], [3.55, 8.438, 5.199], [6.735, 0.166, 9.665], [1.484, 5.181, 6.889], [7.299, 7.582, 7.477], [10.237, 4.675, 14.327], [7.81, 9.507, 9.224], [3.626, 5.816, 14.181], [5.354, 0.035, 5.858], [5.18, 4.426, 12.61], [2.321, 7.546, 5.821], [9.004, 9.105, 17.511], [1.474, 8.816, 18.859], [4.22, 4.085, 23.702], [6.665, 7.58, 23.75], [8.508, 7.551, 20.063], [6.985, 5.828, 21.938], [8.102, 0.58, 22.218], [8.481, 5.585, 17.316], [4.264, 5.825, 21.742], [4.328, 6.056, 17.72], [0.906, 0.33, 16.624], [9.519, 9.328, 21.741], [8.103, 4.079, 22.224], [9.473, 7.58, 23.698], [4.219, 0.581, 23.693], [2.854, 7.577, 22.219], [6.66, 0.575, 23.743], [9.891, 2.373, 19.662], [7.32, 0.69, 17.298], [8.953, 2.465, 17.86], [2.689, 7.578, 17.876], [9.608, 2.043, 15.381], [9.467, 0.582, 23.694], [1.787, 6.133, 18.799], [8.639, 5.653, 19.293], [10.767, 5.828, 23.327], [6.101, 3.23, 17.054], [2.854, 4.079, 22.224], [5.518, 9.326, 23.321], [6.984, 2.33, 21.935], [1.739, 9.328, 21.94], [9.39, 0.535, 16.806], [6.428, 9.15, 18.798], [6.664, 4.075, 23.753], [5.356, 1.044, 19.032], [9.512, 2.333, 21.741], [5.516, 5.826, 23.329], [2.85, 0.58, 22.222], [4.263, 2.336, 21.743], [4.757, 5.601, 19.624], [8.105, 7.578, 22.223], [1.611, 0.152, 18.417], [1.735, 5.827, 21.932], [3.954, 7.594, 19.895], [1.43, 2.251, 19.127], [10.158, 0.391, 18.97], [6.934, 2.34, 18.727], [9.471, 4.085, 23.699], [4.267, 9.326, 21.737], [1.734, 2.328, 21.932], [5.84, 8.22, 16.033], [1.108, 4.354, 16.514], [3.08, 4.202, 20.093], [10.362, 4.338, 19.152], [4.677, 9.484, 19.672], [1.9, 7.439, 16.126], [10.766, 9.327, 23.328], [3.883, 2.356, 19.604], [1.415, 7.576, 23.749], [1.41, 0.58, 23.751], [5.516, 2.328, 23.328], [3.101, 0.455, 20.075], [1.414, 4.076, 23.75], [8.126, 3.766, 20.033], [4.223, 7.579, 23.692], [8.443, 9.408, 19.284], [10.765, 2.329, 23.326], [1.721, 4.272, 18.38], [8.028, 0.895, 20.065], [5.712, 10.131, 16.794], [6.99, 9.327, 21.93], [9.513, 5.83, 21.741], [4.556, 1.155, 16.247], [4.355, 3.441, 15.014], [3.512, 3.066, 17.646], [0.316, 4.857, 11.777], [1.109, 9.348, 12.198], [1.721, 5.78, 14.959], [8.928, 9.957, 14.989], [10.042, 8.389, 14.296], [9.537, 4.011, 16.195], [7.62, 7.327, 11.481], [5.498, 3.582, 19.631], [3.873, 9.484, 17.824], [6.35, 6.234, 16.848], [9.567, 2.633, 11.468], [5.261, 1.26, 13.244], [5.372, 7.867, 14.024], [6.618, 5.948, 19.094], [0.683, 1.616, 14.224]]}, "run_times": ["melt and quench of 2 cells with the learned potential PET-MAD, 64 runs (162 atoms): 2,402 to 5,779 s each on 4 vCPUs (AMD EPYC, Intel Xeon).", "r²SCAN relaxation, 122 runs (162 atoms): 155 to 1,559 s each on 16 vCPUs (AMD EPYC, Intel Xeon).", "HSE06 single point, 3 runs (162 atoms): 502 to 911 s each on 16 vCPUs (AMD EPYC, Intel Xeon)."]}